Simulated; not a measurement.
{"formula": "BaNiO2", "space_group": "Cmcm", "property": "point defect", "of": {"defect": "Ba vacancy"}, "method": {"name": "HSE06 supercell at one k-point, with the atoms held where r²SCAN left them after a search in PBEsol, and corrected for its size", "program": "VASP 6.6.1, with our DFT code for the band gap and the permittivities, and pydefect 0.10.1 for the correction", "known_error": "This sort of defect wasn't checked systematically, but donors' levels deeper than 0.1 eV were 0.3 eV from measured ones on average, and anion vacancies' 0.5 eV."}, "notes": ["Charges from +2 to −2 were calculated, in a supercell of 48 atoms whose images lie 9.5 Å apart. There, at one mean-value k-point, away from Γ, VASP relaxed 16 defect structures with PBEsol, and then, with r²SCAN, the best at each charge that the defect held. A relaxation stops, often at its first step in the second functional, once it is predicted to gain under 4 meV more in the first or 8 meV in the second, and that gain is counted. One that runs out of steps may have up to 50 meV left. The size correction (after Kumagai and Oba) uses a static permittivity of 11 to 74 by axis.", "The host's Ni may turn high-spin beside a defect, which wasn't sought, so lower states may have been missed.", "In such a compound of Ni, HSE06's gap may be too wide as well as too narrow, and the levels' depths err with it."], "caution": "Some of these results are doubtful; see the notes after them.", "structure": {"cell": {"a": 5.707, "b": 9.254, "c": 4.75}, "sites": [["Ba", "4c", 0, 0.3449, 0.25], ["Ni", "4a", 0, 0, 0], ["O", "8g", 0.2192, 0.0795, 0.25]], "relaxed_in": "r²SCAN", "starting_structure": "a calculated one from the Materials Project"}, "values": {"host_band_gap_eV": 2.68, "stable_charges": [0, -1, -2], "further_charges_may_be_stable": true, "transition_levels": [{"charges": "0/-1", "above_valence_band_eV": null, "below_conduction_band_eV": null}, {"charges": "-1/-2", "above_valence_band_eV": null, "below_conduction_band_eV": null}]}, "ground_state": {"method": "r²SCAN", "program": "our DFT code", "energy_above_hull_meV_per_atom": 0, "magnetic_order": "none"}, "notes_on_the_results": {"notes": ["VASP then ran HSE06 on two of the defect's structures and on the perfect cell, with the atoms held. Those are the states that were stable in r²SCAN or might become so, and the hybrid hasn't tested any other charge. The valence-band top is the perfect cell's highest level, moved by r²SCAN's step from its k-point to the true top, and the gap of 2.7 eV is HSE06's by our DFT code.", "A carrier is widely spread in the hybrid. In so small a cell its exchange with itself and the size correction then make its level too deep, so that isn't settled. In our tests such acceptors came out 0.15 to 0.35 eV deeper than measured.", "As the Fermi level rises through the gap, the defect's charge goes from 0 to −1, then −2. (0/−1) isn't settled: at a charge of 0, a further hole may well be held like the one before it, but this method can't show by how much. (−1/−2) isn't settled, and came out 0.26 eV above the valence-band top and 2.42 eV below the conduction-band bottom. It isn't known whether the defect can turn positive.", "Counting from the valence-band top, the study from r²SCAN's energies, in the same gap, has (0/−1) not settled; (−1/−2) not settled. Not all of that study's levels are settled.", "At a charge of −2, its 8 nearest O (at first 2.70 to 2.95 Å away) move about 0.1 Å outwards. At a charge of −1, with one unpaired electron and 97% of the atoms' spin on four Ni, its 8 nearest O (at first 2.70 to 2.95 Å away) move about 0.1 Å outwards.", "At a charge of −1 a carrier has a wide orbital, which in so small a cell gains up to 0.17 eV too much by exchange with itself, so it may be bound that much less.", "At a charge of 0 or above, the vacancy's holes can bond the anions around it in many ways. So further starting structures brought those anions together, or moved one towards the empty site. The most promising new structures, if any, were also relaxed in r²SCAN, and count where it finds them clearly lower. A still lower one isn't ruled out. Not every starting structure settled in the search for a distortion that traps a hole at a charge of −2, so a lower state at a charge of −1 may have been missed.", "The remaining notes are on the crystal's structure and ground state.", "At its size, the gap in r²SCAN is typically 20 to 40% too narrow, by our tests, and can be under half the real one."]}, "run_times": {"this_property": ["Our DFT code, r²SCAN single point (8 atoms, 72 k-points): 6 s on 4 vCPUs (AMD EPYC).", "Our DFT code, HSE06 single point with band energies (8 atoms, 126 k-points, bands at 5 k-points): 72 s on 16 vCPUs (AMD EPYC).", "Our DFT code, r²SCAN single point with band energies (8 atoms, 180 k-points, bands at 4 k-points): 7 s on 4 vCPUs (AMD EPYC).", "Our DFT code, r²SCAN DFPT Γ-point phonons, permittivity and Born charges with their ground state (8 atoms, 216 k-points, further k-points of its own for the field's response): 41 s on 16 vCPUs (AMD EPYC).", "Our DFT code, r²SCAN DFPT Γ-point phonons with their ground state (8 atoms, 756 k-points): 35 s on 16 vCPUs (AMD EPYC).", "pydefect, finite-size charge corrections, 9 runs: 2 to 4 s each on 4 vCPUs (AMD EPYC), summing to 24 s.", "Its runs, timed or not, include those on the perfect crystal, and the semilocal search for the defect's structures."]}}